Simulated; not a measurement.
{"material": "amorphous Sc₀.₈Y₀.₂O₁.₅ on SiGe₃", "family": "amorphous insulators on silicon, germanium and other cubic channels", "design": {"channel": "SiGe3", "host": "Sc", "guest": "Y", "share": 0.2, "nitrogen": 0}, "what": "one periodic stack of amorphous Sc₀.₈Y₀.₂O₁.₅ and SiGe₃(001), with two interfaces", "formula": "Sc40Y10Ge64O91Si24", "method": "A stack is periodic, with two abrupt interfaces on SiGe₃(001), and has no native oxide, interlayer, hydrogen or fixed charge. The insulator has just enough extra anions to take the electrons of the faces' cut bonds. The channel is an unstrained, ordered cell of eight atoms, and not a random alloy. The insulator was melted and quenched between the faces by the learned potential PET-MAD, with every mass set to 25 u, under restraints that keep the channel whole, its back bonds free of anions, the anions apart and the film unpolarised. Then r²SCAN relaxed it for up to about eight steps at one k-point, with the channel's inner planes held, and lined up the two sides by the potentials at their atoms. The insulator's edges are medians over 6 cells of the glass alone, which PET-MAD quenched and r²SCAN relaxed. They are from PBE0 with 1/ε∞ of exact exchange, in one snapshot of PET-MAD's zero-point and 300 K vibrations. The channel's edges are HSE06's at r²SCAN's lattice, with the valence edge raised as spin–orbit coupling raises r²SCAN's. The code is our DFT code, but for the channel's lattice and spin–orbit shift and the glass's ε∞, which are VASP's.", "check_against_measurements": {"summary": "This method failed its check, against internal photoemission from one group on 12 channels and photoemission from seven groups on silicon. Between channels, a change in the insulator's conduction edge over the channel's valence edge was 0.68 eV off (root mean square), where 0.5 was allowed and predicting no change gives 0.70. A change of insulator was 0.69 eV off for electrons, against 0.64, and 0.87 for holes, against 0.92. Without silica, both were about twice as far off as predicting no change. Against internal photoemission, the conduction edges of insulators other than silica lay 0.5 eV too low on silicon, on average, and 0.5 eV too high on germanium. Barriers for holes were 0.7 eV too high on average, and Al₂O₃'s and HfO₂'s on silicon 0.9 to 2.3 eV too high. Nine of the alloy channels weren't compared, SiGe among them. The channel's gap, which the barrier for electrons subtracts, is unchecked, as are the density, the permittivity and the bonds.", "properties": {}}, "caveats": ["The potential feels no long-range field, and it sets where the ions near the interface end up, and so the interface's dipole. Melting eight pairs again in r²SCAN moved their mean barriers by up to 0.7 eV, and the standard errors leave that out.", "A stack has a gap if r²SCAN gives it over 0.3 eV at its one k-point. The others are averaged in, and the mean is unsound if they are the majority.", "By our own rule, a cell is partly crystallised if its cations' strongest Bragg peak is over half a perfect crystal's. Glassy ones have 0.15 to 0.4 of it, and some lie between.", "The hybrid's gaps of these glasses can miss those of real films by about 2 eV either way. Silica's is 9.9 eV against a measured 8.9 (Afanas'ev and Stesmans, 2000)."], "this_stack": {"electron_barrier_ev": 1.884, "hole_barrier_ev": 3.253, "r2scan_gap_at_one_k_point_ev": 1.104}, "mean_of_all_stacks": {"electron_barrier_ev": 2.352, "hole_barrier_ev": 2.785, "percent_with_a_gap": 90.0}, "partly_crystallised": false, "strongest_bragg_peak_of_the_cations": 0.264, "mean_atom_of_the_channel_faces": {"bonds_to_insulator_anions": 2.188, "bonds_to_insulator_cations": 0.0, "bonds_along_the_face": 0.0, "share_with_under_four_bonds": 0.0}, "largest_force_left_ev_angstrom": 0.327, "quench_ps": 13.8, "structure_from_learned_potential": {"lattice_angstrom": [[11.229, 0.0, 0.0], [0.0, 11.229, 0.0], [0.0, 0.0, 30.635]], "sites_fractional": [["Ge", 0.9846, 0.0038, 0.4628], ["Ge", 0.2729, 0.2611, 0.4482], ["Ge", 0.0233, 0.4817, 0.456], ["Ge", 0.224, 0.7089, 0.4619], ["Ge", 0.5028, 0.9716, 0.4701], ["Ge", 0.7046, 0.2073, 0.4602], ["Ge", 0.4758, 0.4847, 0.4544], ["Ge", 0.7802, 0.7779, 0.459], ["Ge", 0.3889, 0.1052, 0.4126], ["Ge", 0.3685, 0.6255, 0.4091], ["Ge", 0.8619, 0.1176, 0.4123], ["Ge", 0.8789, 0.6152, 0.4169], ["Si", 0.1304, 0.367, 0.4044], ["Si", 0.1245, 0.876, 0.4194], ["Si", 0.6197, 0.3659, 0.4137], ["Si", 0.6298, 0.8781, 0.4133], ["Si", 0.2473, 0.9945, 0.3697], ["Si", 0.2486, 0.4988, 0.3641], ["Si", 0.745, 0.9957, 0.3658], ["Si", 0.7469, 0.4955, 0.3702], ["Ge", 0.9931, 0.2442, 0.3666], ["Ge", 0.0015, 0.7507, 0.3702], ["Ge", 0.4982, 0.246, 0.3663], ["Ge", 0.5037, 0.7533, 0.3681], ["Ge", 0.1264, 0.1236, 0.3207], ["Ge", 0.3736, 0.3764, 0.3207], ["Ge", 0.1264, 0.6236, 0.3207], ["Ge", 0.3736, 0.8764, 0.3207], ["Ge", 0.6264, 0.1236, 0.3207], ["Ge", 0.8736, 0.3764, 0.3207], ["Ge", 0.6264, 0.6236, 0.3207], ["Ge", 0.8736, 0.8764, 0.3207], ["Ge", 0.0014, 0.9986, 0.2739], ["Ge", 0.2486, 0.2514, 0.2739], ["Ge", 0.0014, 0.4986, 0.2739], ["Ge", 0.2486, 0.7514, 0.2739], ["Ge", 0.5014, 0.9986, 0.2739], ["Ge", 0.7486, 0.2514, 0.2739], ["Ge", 0.5014, 0.4986, 0.2739], ["Ge", 0.7486, 0.7514, 0.2739], ["Ge", 0.3736, 0.1236, 0.2281], ["Ge", 0.3736, 0.6236, 0.2281], ["Ge", 0.8736, 0.1236, 0.2281], ["Ge", 0.8736, 0.6236, 0.2281], ["Si", 0.1264, 0.3764, 0.2281], ["Si", 0.1264, 0.8764, 0.2281], ["Si", 0.6264, 0.3764, 0.2281], ["Si", 0.6264, 0.8764, 0.2281], ["Si", 0.2486, 0.9986, 0.1833], ["Si", 0.2486, 0.4986, 0.1833], ["Si", 0.7486, 0.9986, 0.1833], ["Si", 0.7486, 0.4986, 0.1833], ["Ge", 0.0014, 0.2514, 0.1833], ["Ge", 0.0014, 0.7514, 0.1833], ["Ge", 0.5014, 0.2514, 0.1833], ["Ge", 0.5014, 0.7514, 0.1833], ["Ge", 0.1264, 0.1236, 0.1375], ["Ge", 0.3736, 0.3764, 0.1375], ["Ge", 0.1264, 0.6236, 0.1375], ["Ge", 0.3736, 0.8764, 0.1375], ["Ge", 0.6264, 0.1236, 0.1375], ["Ge", 0.8736, 0.3764, 0.1375], ["Ge", 0.6264, 0.6236, 0.1375], ["Ge", 0.8736, 0.8764, 0.1375], ["Ge", 0.014, 0.9913, 0.0893], ["Ge", 0.2497, 0.2514, 0.0899], ["Ge", 0.9954, 0.5102, 0.0891], ["Ge", 0.2488, 0.753, 0.0862], ["Ge", 0.5002, 0.0057, 0.0887], ["Ge", 0.7468, 0.2517, 0.0893], ["Ge", 0.5036, 0.5023, 0.0902], ["Ge", 0.7447, 0.7534, 0.0885], ["Ge", 0.3634, 0.1174, 0.0405], ["Ge", 0.376, 0.6229, 0.0406], ["Ge", 0.8835, 0.1166, 0.0477], ["Ge", 0.8643, 0.6308, 0.0383], ["Si", 0.1311, 0.3914, 0.0472], ["Si", 0.1467, 0.8898, 0.0352], ["Si", 0.639, 0.3973, 0.044], ["Si", 0.6332, 0.8882, 0.0416], ["Si", 0.2702, 0.9708, 0.9695], ["Si", 0.2648, 0.4826, 0.996], ["Si", 0.7785, 0.9938, 0.9968], ["Si", 0.8261, 0.4628, 0.9869], ["Ge", 0.0084, 0.258, 0.0064], ["Ge", 0.984, 0.7887, 0.9939], ["Ge", 0.4798, 0.2888, 0.0066], ["Ge", 0.4936, 0.7716, 0.9963], ["Y", 0.8377, 0.4118, 0.5506], ["Sc", 0.841, 0.5458, 0.7258], ["O", 0.8985, 0.5641, 0.8772], ["O", 0.9419, 0.0474, 0.8481], ["Sc", 0.638, 0.5685, 0.9047], ["Sc", 0.3656, 0.8492, 0.5468], ["O", 0.924, 0.9284, 0.7625], ["O", 0.7673, 0.9595, 0.6748], ["O", 0.8342, 0.2702, 0.8049], ["Sc", 0.7785, 0.1231, 0.8426], ["O", 0.0887, 0.2321, 0.9563], ["O", 0.4849, 0.547, 0.5076], ["O", 0.1431, 0.6266, 0.7692], ["O", 0.482, 0.4872, 0.8988], ["O", 0.0086, 0.9403, 0.6828], ["O", 0.9771, 0.3897, 0.499], ["Sc", 0.8269, 0.844, 0.8051], ["Sc", 0.033, 0.7936, 0.734], ["Y", 0.3756, 0.2793, 0.7518], ["O", 0.9881, 0.0935, 0.5083], ["O", 0.2553, 0.2198, 0.6461], ["O", 0.3206, 0.4429, 0.7005], ["O", 0.7167, 0.0047, 0.5678], ["Sc", 0.0382, 0.5689, 0.9212], ["Sc", 0.4828, 0.7986, 0.8939], ["O", 0.8898, 0.8817, 0.4833], ["Sc", 0.6157, 0.7577, 0.7156], ["Y", 0.5135, 0.0859, 0.9261], ["O", 0.9924, 0.1909, 0.6694], ["O", 0.2053, 0.3715, 0.561], ["O", 0.3217, 0.0961, 0.9487], ["O", 0.0106, 0.4359, 0.8196], ["O", 0.8929, 0.6848, 0.7707], ["Sc", 0.6811, 0.2972, 0.7669], ["Sc", 0.3684, 0.8634, 0.6393], ["O", 0.732, 0.457, 0.946], ["O", 0.6446, 0.1925, 0.8826], ["O", 0.2162, 0.5462, 0.9514], ["O", 0.1923, 0.364, 0.767], ["O", 0.5032, 0.7953, 0.5847], ["O", 0.6312, 0.1143, 0.7878], ["Sc", 0.2761, 0.3881, 0.6258], ["Sc", 0.7343, 0.2563, 0.9399], ["Y", 0.28, 0.7563, 0.8036], ["Sc", 0.0588, 0.996, 0.8021], ["O", 0.7226, 0.9459, 0.844], ["O", 0.3019, 0.1186, 0.7876], ["O", 0.2734, 0.9699, 0.6769], ["O", 0.3525, 0.3896, 0.4727], ["Sc", 0.4206, 0.1505, 0.6469], ["O", 0.7408, 0.7442, 0.514], ["O", 0.1388, 0.5759, 0.4798], ["Sc", 0.9723, 0.3635, 0.648], ["Sc", 0.9155, 0.0764, 0.7109], ["O", 0.3997, 0.0084, 0.5998], ["O", 0.9583, 0.5001, 0.9699], ["Sc", 0.9884, 0.6286, 0.8235], ["Y", 0.0815, 0.6679, 0.613], ["O", 0.1655, 0.1088, 0.5729], ["O", 0.0308, 0.7379, 0.9401], ["O", 0.6033, 0.1179, 0.6437], ["Sc", 0.5815, 0.6876, 0.5376], ["O", 0.1718, 0.8812, 0.7588], ["O", 0.7147, 0.0734, 0.9582], ["O", 0.5065, 0.3507, 0.8024], ["O", 0.8852, 0.9129, 0.9737], ["O", 0.3977, 0.8857, 0.9627], ["Sc", 0.3273, 0.1378, 0.5469], ["Sc", 0.535, 0.4241, 0.5871], ["O", 0.7443, 0.7931, 0.6067], ["O", 0.2005, 0.9236, 0.8423], ["O", 0.8548, 0.3149, 0.99], ["O", 0.1605, 0.9423, 0.9349], ["Sc", 0.6713, 0.2915, 0.6615], ["O", 0.4678, 0.3304, 0.6405], ["O", 0.475, 0.2386, 0.5585], ["Sc", 0.293, 0.4991, 0.5302], ["O", 0.012, 0.6976, 0.679], ["O", 0.4188, 0.8798, 0.7778], ["O", 0.7567, 0.1959, 0.7144], ["O", 0.5852, 0.6929, 0.8562], ["O", 0.9691, 0.8322, 0.5956], ["O", 0.6723, 0.54, 0.5613], ["O", 0.0305, 0.1356, 0.7606], ["Sc", 0.6411, 0.1714, 0.558], ["O", 0.6926, 0.3137, 0.5954], ["O", 0.5519, 0.2609, 0.9548], ["Y", 0.6263, 0.045, 0.7145], ["Sc", 0.3179, 0.9893, 0.7406], ["Sc", 0.881, 0.834, 0.6553], ["Sc", 0.834, 0.8714, 0.5547], ["Sc", 0.5719, 0.9557, 0.8104], ["O", 0.7658, 0.6887, 0.6902], ["O", 0.8697, 0.2456, 0.8957], ["O", 0.1271, 0.4781, 0.6492], ["O", 0.6056, 0.0958, 0.4865], ["O", 0.6689, 0.8665, 0.7629], ["O", 0.5043, 0.8243, 0.4972], ["O", 0.3769, 0.0019, 0.508], ["O", 0.7377, 0.2687, 0.5115], ["Y", 0.7537, 0.5956, 0.6249], ["Sc", 0.2521, 0.2612, 0.9187], ["O", 0.1395, 0.6254, 0.8641], ["O", 0.3532, 0.5696, 0.82], ["O", 0.6779, 0.4457, 0.857], ["O", 0.8075, 0.431, 0.6673], ["O", 0.3733, 0.509, 0.5867], ["Y", 0.0152, 0.0969, 0.9105], ["Sc", 0.3211, 0.5607, 0.8925], ["O", 0.5301, 0.8738, 0.6763], ["O", 0.2826, 0.711, 0.5156], ["O", 0.2399, 0.4045, 0.8776], ["O", 0.5788, 0.5322, 0.6411], ["Sc", 0.1558, 0.499, 0.7173], ["Sc", 0.5264, 0.3276, 0.8677], ["Sc", 0.0739, 0.2355, 0.5399], ["O", 0.5642, 0.3381, 0.7174], ["O", 0.9885, 0.4281, 0.723], ["Sc", 0.196, 0.4715, 0.8189], ["O", 0.4688, 0.9665, 0.8689], ["O", 0.1656, 0.158, 0.8755], ["O", 0.9911, 0.8052, 0.8391], ["O", 0.5205, 0.6201, 0.7368], ["Sc", 0.3063, 0.0708, 0.8494], ["O", 0.9261, 0.5532, 0.5933], ["O", 0.5589, 0.7135, 0.9463], ["Sc", 0.0076, 0.307, 0.7717], ["Sc", 0.1327, 0.8103, 0.888], ["Y", 0.5566, 0.5499, 0.8034], ["O", 0.9601, 0.2986, 0.5867], ["Sc", 0.8541, 0.3957, 0.8553], ["O", 0.7255, 0.4769, 0.766], ["Sc", 0.4902, 0.4841, 0.6916], ["Y", 0.1286, 0.0682, 0.6404], ["O", 0.2174, 0.2023, 0.4964], ["O", 0.4357, 0.1186, 0.7139], ["Sc", 0.6297, 0.9303, 0.6192], ["O", 0.3474, 0.368, 0.9787], ["O", 0.4005, 0.206, 0.8818], ["O", 0.3214, 0.746, 0.8833], ["O", 0.2497, 0.7839, 0.6025]]}, "structure_after_r2scan": {"lattice_angstrom": [[11.229, 0.0, 0.0], [0.0, 11.229, 0.0], [0.0, 0.0, 30.635]], "sites_fractional": [["Ge", 0.9835, 0.0006, 0.4647], ["Ge", 0.2683, 0.2606, 0.4463], ["Ge", 0.0364, 0.4951, 0.4602], ["Ge", 0.2294, 0.7262, 0.4637], ["Ge", 0.5158, 0.9922, 0.466], ["Ge", 0.7208, 0.2197, 0.4567], ["Ge", 0.4703, 0.4847, 0.4539], ["Ge", 0.7799, 0.777, 0.4603], ["Ge", 0.3874, 0.1085, 0.4119], ["Ge", 0.3683, 0.6312, 0.4103], ["Ge", 0.8713, 0.1195, 0.4121], ["Ge", 0.8837, 0.6186, 0.4192], ["Si", 0.1303, 0.3758, 0.4059], ["Si", 0.1227, 0.8781, 0.4195], ["Si", 0.621, 0.3713, 0.4139], ["Si", 0.6354, 0.8797, 0.4133], ["Si", 0.2477, 0.9956, 0.369], ["Si", 0.2508, 0.5029, 0.3642], ["Si", 0.7493, 0.9986, 0.3656], ["Si", 0.7506, 0.4985, 0.3704], ["Ge", 0.9974, 0.2492, 0.3663], ["Ge", 0.0019, 0.7525, 0.37], ["Ge", 0.4996, 0.2483, 0.3662], ["Ge", 0.5063, 0.7554, 0.3678], ["Ge", 0.1264, 0.1236, 0.3207], ["Ge", 0.3736, 0.3764, 0.3207], ["Ge", 0.1264, 0.6236, 0.3207], ["Ge", 0.3736, 0.8764, 0.3207], ["Ge", 0.6264, 0.1236, 0.3207], ["Ge", 0.8736, 0.3764, 0.3207], ["Ge", 0.6264, 0.6236, 0.3207], ["Ge", 0.8736, 0.8764, 0.3207], ["Ge", 0.0014, 0.9986, 0.2739], ["Ge", 0.2486, 0.2514, 0.2739], ["Ge", 0.0014, 0.4986, 0.2739], ["Ge", 0.2486, 0.7514, 0.2739], ["Ge", 0.5014, 0.9986, 0.2739], ["Ge", 0.7486, 0.2514, 0.2739], ["Ge", 0.5014, 0.4986, 0.2739], ["Ge", 0.7486, 0.7514, 0.2739], ["Ge", 0.3736, 0.1236, 0.2281], ["Ge", 0.3736, 0.6236, 0.2281], ["Ge", 0.8736, 0.1236, 0.2281], ["Ge", 0.8736, 0.6236, 0.2281], ["Si", 0.1264, 0.3764, 0.2281], ["Si", 0.1264, 0.8764, 0.2281], ["Si", 0.6264, 0.3764, 0.2281], ["Si", 0.6264, 0.8764, 0.2281], ["Si", 0.2486, 0.9986, 0.1833], ["Si", 0.2486, 0.4986, 0.1833], ["Si", 0.7486, 0.9986, 0.1833], ["Si", 0.7486, 0.4986, 0.1833], ["Ge", 0.0014, 0.2514, 0.1833], ["Ge", 0.0014, 0.7514, 0.1833], ["Ge", 0.5014, 0.2514, 0.1833], ["Ge", 0.5014, 0.7514, 0.1833], ["Ge", 0.1264, 0.1236, 0.1375], ["Ge", 0.3736, 0.3764, 0.1375], ["Ge", 0.1264, 0.6236, 0.1375], ["Ge", 0.3736, 0.8764, 0.1375], ["Ge", 0.6264, 0.1236, 0.1375], ["Ge", 0.8736, 0.3764, 0.1375], ["Ge", 0.6264, 0.6236, 0.1375], ["Ge", 0.8736, 0.8764, 0.1375], ["Ge", 0.0126, 0.991, 0.0898], ["Ge", 0.2482, 0.25, 0.0901], ["Ge", 0.9927, 0.5095, 0.0892], ["Ge", 0.2473, 0.7514, 0.0874], ["Ge", 0.4978, 0.0056, 0.0897], ["Ge", 0.7475, 0.249, 0.0904], ["Ge", 0.5046, 0.5018, 0.09], ["Ge", 0.7447, 0.7507, 0.0893], ["Ge", 0.3565, 0.11, 0.0414], ["Ge", 0.3677, 0.6158, 0.0414], ["Ge", 0.8754, 0.1088, 0.048], ["Ge", 0.8574, 0.6239, 0.0386], ["Si", 0.1196, 0.3807, 0.047], ["Si", 0.1398, 0.8825, 0.036], ["Si", 0.6362, 0.3875, 0.0443], ["Si", 0.6252, 0.8815, 0.0434], ["Si", 0.256, 0.9618, 0.9715], ["Si", 0.2563, 0.47, 0.9983], ["Si", 0.7686, 0.9834, 0.9984], ["Si", 0.8041, 0.4468, 0.9907], ["Ge", 0.996, 0.2469, 0.0046], ["Ge", 0.9759, 0.78, 0.9977], ["Ge", 0.472, 0.278, 0.0095], ["Ge", 0.4841, 0.7642, 0.9988], ["Y", 0.8373, 0.4149, 0.5519], ["Sc", 0.8188, 0.5468, 0.7282], ["O", 0.8815, 0.5459, 0.8834], ["O", 0.9291, 0.0309, 0.8399], ["Sc", 0.62, 0.5548, 0.9073], ["Sc", 0.3908, 0.8889, 0.5422], ["O", 0.9356, 0.9136, 0.7625], ["O", 0.7593, 0.9639, 0.6768], ["O", 0.8142, 0.2723, 0.8047], ["Sc", 0.7634, 0.1211, 0.8419], ["O", 0.069, 0.2138, 0.9536], ["O", 0.4703, 0.5539, 0.5067], ["O", 0.1326, 0.6229, 0.7699], ["O", 0.4651, 0.4709, 0.8995], ["O", 0.9976, 0.9658, 0.6744], ["O", 0.9924, 0.4072, 0.5048], ["Sc", 0.8376, 0.8611, 0.813], ["Sc", 0.025, 0.7659, 0.7415], ["Y", 0.346, 0.2717, 0.743], ["O", 0.9917, 0.0871, 0.5113], ["O", 0.2527, 0.2272, 0.6682], ["O", 0.3181, 0.4501, 0.7009], ["O", 0.7101, 0.0077, 0.5694], ["Sc", 0.0238, 0.5539, 0.9267], ["Sc", 0.4648, 0.7881, 0.8976], ["O", 0.8846, 0.8825, 0.4853], ["Sc", 0.5988, 0.7639, 0.7232], ["Y", 0.4974, 0.0745, 0.9268], ["O", 0.9779, 0.212, 0.67], ["O", 0.2268, 0.3453, 0.5626], ["O", 0.3058, 0.0868, 0.9498], ["O", 0.9916, 0.429, 0.8208], ["O", 0.8821, 0.6784, 0.7764], ["Sc", 0.6576, 0.2955, 0.7672], ["Sc", 0.3675, 0.8498, 0.6375], ["O", 0.715, 0.4423, 0.9476], ["O", 0.6276, 0.1844, 0.8838], ["O", 0.2031, 0.5273, 0.9533], ["O", 0.1723, 0.362, 0.7656], ["O", 0.4923, 0.7878, 0.5847], ["O", 0.623, 0.1122, 0.7921], ["Sc", 0.2803, 0.3826, 0.6306], ["Sc", 0.7186, 0.2418, 0.9405], ["Y", 0.2747, 0.7499, 0.8033], ["Sc", 0.0663, 0.0078, 0.793], ["O", 0.7111, 0.9451, 0.85], ["O", 0.2589, 0.096, 0.7846], ["O", 0.2797, 0.9803, 0.672], ["O", 0.3522, 0.3845, 0.4728], ["Sc", 0.4078, 0.1282, 0.6514], ["O", 0.7371, 0.7374, 0.5148], ["O", 0.1564, 0.5865, 0.4859], ["Sc", 0.956, 0.3821, 0.6475], ["Sc", 0.8994, 0.0892, 0.7052], ["O", 0.4152, 0.0038, 0.5991], ["O", 0.9394, 0.4836, 0.9744], ["Sc", 0.9638, 0.6183, 0.831], ["Y", 0.0701, 0.6647, 0.6181], ["O", 0.1831, 0.1212, 0.5781], ["O", 0.0237, 0.7227, 0.9452], ["O", 0.5904, 0.1148, 0.65], ["Sc", 0.5716, 0.688, 0.5375], ["O", 0.171, 0.8673, 0.7558], ["O", 0.7035, 0.0606, 0.9597], ["O", 0.4841, 0.3431, 0.8017], ["O", 0.8738, 0.8996, 0.9763], ["O", 0.3869, 0.878, 0.9649], ["Sc", 0.3323, 0.1752, 0.5449], ["Sc", 0.5286, 0.4139, 0.5843], ["O", 0.7345, 0.7968, 0.6099], ["O", 0.1861, 0.9045, 0.8418], ["O", 0.84, 0.2977, 0.9898], ["O", 0.1475, 0.9315, 0.9359], ["Sc", 0.6517, 0.2978, 0.6609], ["O", 0.4449, 0.3008, 0.6307], ["O", 0.4921, 0.2637, 0.5455], ["Sc", 0.2932, 0.4838, 0.531], ["O", 0.9869, 0.7047, 0.6823], ["O", 0.4151, 0.8755, 0.78], ["O", 0.7411, 0.202, 0.7163], ["O", 0.5639, 0.6809, 0.86], ["O", 0.9585, 0.8204, 0.5951], ["O", 0.6589, 0.5433, 0.5638], ["O", 0.0081, 0.1421, 0.7569], ["Sc", 0.6479, 0.1762, 0.551], ["O", 0.6918, 0.3084, 0.5946], ["O", 0.5398, 0.2448, 0.9576], ["Y", 0.6211, 0.0449, 0.7183], ["Sc", 0.3141, 0.9748, 0.7379], ["Sc", 0.8792, 0.8439, 0.6557], ["Sc", 0.8231, 0.867, 0.5561], ["Sc", 0.5663, 0.9494, 0.8136], ["O", 0.7328, 0.6795, 0.695], ["O", 0.8541, 0.2253, 0.894], ["O", 0.1204, 0.4773, 0.6508], ["O", 0.6281, 0.1047, 0.4824], ["O", 0.6689, 0.8738, 0.7667], ["O", 0.518, 0.8482, 0.498], ["O", 0.4054, 0.0421, 0.508], ["O", 0.7552, 0.2761, 0.5091], ["Y", 0.7326, 0.5957, 0.6285], ["Sc", 0.2345, 0.2433, 0.9172], ["O", 0.1207, 0.6082, 0.8676], ["O", 0.3336, 0.5608, 0.8233], ["O", 0.6612, 0.435, 0.8581], ["O", 0.79, 0.4327, 0.6718], ["O", 0.3693, 0.5053, 0.5872], ["Y", 0.9992, 0.0763, 0.906], ["Sc", 0.3041, 0.5459, 0.8932], ["O", 0.5188, 0.87, 0.6794], ["O", 0.2742, 0.7759, 0.5147], ["O", 0.2233, 0.3884, 0.8776], ["O", 0.5745, 0.4894, 0.6456], ["Sc", 0.1462, 0.4959, 0.718], ["Sc", 0.5079, 0.3139, 0.8662], ["Sc", 0.0735, 0.2306, 0.5415], ["O", 0.537, 0.3308, 0.7162], ["O", 0.9737, 0.4407, 0.7239], ["Sc", 0.1764, 0.463, 0.8201], ["O", 0.453, 0.9529, 0.8702], ["O", 0.1514, 0.1391, 0.8735], ["O", 0.9675, 0.788, 0.8517], ["O", 0.4961, 0.6295, 0.7441], ["Sc", 0.2925, 0.0523, 0.847], ["O", 0.9085, 0.5388, 0.6033], ["O", 0.5458, 0.7013, 0.9492], ["Sc", 0.9829, 0.3119, 0.7691], ["Sc", 0.1216, 0.7942, 0.8906], ["Y", 0.5352, 0.5414, 0.8078], ["O", 0.9618, 0.3008, 0.5862], ["Sc", 0.8377, 0.3837, 0.8575], ["O", 0.6946, 0.4757, 0.7654], ["Sc", 0.4883, 0.4948, 0.6999], ["Y", 0.1243, 0.0914, 0.6445], ["O", 0.2102, 0.2026, 0.4946], ["O", 0.4321, 0.1065, 0.7201], ["Sc", 0.623, 0.941, 0.6217], ["O", 0.3417, 0.3581, 0.9822], ["O", 0.3841, 0.1895, 0.8811], ["O", 0.305, 0.7312, 0.8876], ["O", 0.2393, 0.748, 0.6226]]}, "definitions": "The barrier for holes is the channel's valence edge less the insulator's, and that for electrons is the insulator's conduction edge less the channel's. By our own rule, the glass's valence edge passes over one filled level for every 20 anions, which in oxides usually puts it 0.2 to 0.7 eV under the highest, and with nitrogen can put it further. Its conduction edge passes over up to as many empty levels that are spread over fewer than ten atoms.", "run_times": ["r²SCAN and HSE06 on the channel's crystal in our DFT code (8 atoms): 227 s on 16 vCPUs (AMD EPYC).", "melt, quench and vibrations of the glass with PET-MAD, 6 runs (100 atoms): 1,062 to 2,041 s each on 4 vCPUs (AMD EPYC, Intel Xeon).", "r²SCAN relaxation of the glass in our DFT code, 6 runs (100 atoms): 71 to 405 s each on 16 vCPUs (AMD EPYC, Intel Xeon).", "levels of the glass in our DFT code, once with HSE06 and twice with dielectric-dependent PBE0, 6 runs (100 atoms): 217 to 459 s each on 16 vCPUs (AMD EPYC, Intel Xeon).", "melt and quench of the insulator on the channel with PET-MAD, 10 runs (229 atoms): 816 to 1,332 s each on 16 vCPUs (AMD EPYC, Intel Xeon).", "r²SCAN relaxation of the stack in our DFT code, 10 runs (229 atoms): 188 to 735 s each on 16 vCPUs (AMD EPYC, Intel Xeon)."]}